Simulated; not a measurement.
{"series": "A free film of tetragonal (P4₂/nmc) ZrO2 with (101) faces, 5 layers of cations thick, at its crystal's own lattice, with n × (HCl taken up) on each face of the cell", "what_changes": "the number n", "about": "These values are gathered from the members' own records, and the series may have further members that aren't given here. A pair of members is compared in the methods that have both. The methods disagree on it if two put it in opposite orders, each by more than any stated margin, and it's otherwise too close to tell if one is within that margin. Signs are counted likewise. A percentage is null where the mean size is within the margin. Agreement between methods doesn't show that they're right.", "quantities": [{"quantity": "the mean surface energy of its two faces, against free HCl at 0 K, in J/m²", "methods_and_checks": ["Single points, in VASP unless another code is named, on r²SCAN+rVV10 structures that the learned potential PET-MAD searched, at 0 K with static nuclei. One-shot HSE06 is HSE06's energy and levels on r²SCAN+rVV10's orbitals, without self-consistency. It hasn't been checked against measurements. A search with twice the effort, from another seed, found a lower form, by over 0.02 J/m², in 3 of 34 films with an ending or moved ions that keep their phase. The largest gain was 0.09 J/m², or 8% of their mean surface energy. The records give the forms so found, but a film with no such start may have missed as much."], "members": [{"member": "n = 1", "r²SCAN+rVV10": 0.727, "r²SCAN": 0.551, "PBEsol": 0.536, "LDA": 0.66, "one-shot HSE06": 0.499}, {"member": "n = 3", "r²SCAN+rVV10": -0.142, "r²SCAN": -0.189, "PBEsol": -0.199, "LDA": -0.31, "one-shot HSE06": -0.145}], "agreement": {"margin": 0.02, "all methods": {"on_each_member's_sign": {"agree": 2, "disagree": 0}, "on_each_pair's_order": {"agree": 1, "disagree": 0}}, "r²SCAN against r²SCAN+rVV10": {"on_each_member's_sign": {"agree": 2, "disagree": 0}, "on_each_pair's_order": {"agree": 1, "disagree": 0}, "mean_difference": -0.111, "mean_absolute_difference_as_percent_of_the_mean_size": 25.7, "mean_absolute_difference_in_changes_between_members_as_percent_of_their_mean_size": 14.8}, "PBEsol against r²SCAN+rVV10": {"on_each_member's_sign": {"agree": 2, "disagree": 0}, "on_each_pair's_order": {"agree": 1, "disagree": 0}, "mean_difference": -0.124, "mean_absolute_difference_as_percent_of_the_mean_size": 28.5, "mean_absolute_difference_in_changes_between_members_as_percent_of_their_mean_size": 15.4}, "LDA against r²SCAN+rVV10": {"on_each_member's_sign": {"agree": 2, "disagree": 0}, "on_each_pair's_order": {"agree": 1, "disagree": 0}, "mean_difference": -0.117, "mean_absolute_difference_as_percent_of_the_mean_size": 27.0, "mean_absolute_difference_in_changes_between_members_as_percent_of_their_mean_size": 11.6}, "one-shot HSE06 against r²SCAN+rVV10": {"on_each_member's_sign": {"agree": 2, "disagree": 0}, "on_each_pair's_order": {"agree": 1, "disagree": 0}, "mean_difference": -0.115, "mean_absolute_difference_as_percent_of_the_mean_size": 26.6, "mean_absolute_difference_in_changes_between_members_as_percent_of_their_mean_size": 25.9}}}, {"quantity": "the film's energy over the compound's usual crystal, against free HCl at 0 K, in meV per cation", "methods_and_checks": ["Single points, in VASP unless another code is named, on r²SCAN+rVV10 structures that the learned potential PET-MAD searched, at 0 K with static nuclei. One-shot HSE06 is HSE06's energy and levels on r²SCAN+rVV10's orbitals, without self-consistency. It hasn't been checked against measurements. A search with twice the effort, from another seed, found a lower form, by over 0.02 J/m², in 3 of 34 films with an ending or moved ions that keep their phase. The largest gain was 0.09 J/m², or 8% of their mean surface energy. The records give the forms so found, but a film with no such start may have missed as much."], "members": [{"member": "n = 1", "r²SCAN+rVV10": 267.2, "r²SCAN": 236.2, "PBEsol": 230.7, "LDA": 242.0, "one-shot HSE06": 238.1}, {"member": "n = 3", "r²SCAN+rVV10": 20.7, "r²SCAN": 26.2, "PBEsol": 22.3, "LDA": -33.3, "one-shot HSE06": 55.6}], "agreement": {"margin": 3.0, "all methods": {"on_each_member's_sign": {"agree": 1, "disagree": 1}, "on_each_pair's_order": {"agree": 1, "disagree": 0}}, "r²SCAN against r²SCAN+rVV10": {"on_each_member's_sign": {"agree": 2, "disagree": 0}, "on_each_pair's_order": {"agree": 1, "disagree": 0}, "mean_difference": -12.8, "mean_absolute_difference_as_percent_of_the_mean_size": 12.7, "mean_absolute_difference_in_changes_between_members_as_percent_of_their_mean_size": 14.8}, "PBEsol against r²SCAN+rVV10": {"on_each_member's_sign": {"agree": 2, "disagree": 0}, "on_each_pair's_order": {"agree": 1, "disagree": 0}, "mean_difference": -17.4, "mean_absolute_difference_as_percent_of_the_mean_size": 13.2, "mean_absolute_difference_in_changes_between_members_as_percent_of_their_mean_size": 15.5}, "LDA against r²SCAN+rVV10": {"on_each_member's_sign": {"agree": 1, "disagree": 1}, "on_each_pair's_order": {"agree": 1, "disagree": 0}, "mean_difference": -39.6, "mean_absolute_difference_as_percent_of_the_mean_size": 27.5, "mean_absolute_difference_in_changes_between_members_as_percent_of_their_mean_size": 11.7}, "one-shot HSE06 against r²SCAN+rVV10": {"on_each_member's_sign": {"agree": 2, "disagree": 0}, "on_each_pair's_order": {"agree": 1, "disagree": 0}, "mean_difference": 2.9, "mean_absolute_difference_as_percent_of_the_mean_size": 22.2, "mean_absolute_difference_in_changes_between_members_as_percent_of_their_mean_size": 26.0}}}, {"quantity": "the film's gap, in eV", "methods_and_checks": ["Single points, in VASP unless another code is named, on r²SCAN+rVV10 structures that the learned potential PET-MAD searched, at 0 K with static nuclei. One-shot HSE06 is HSE06's energy and levels on r²SCAN+rVV10's orbitals, without self-consistency. The crystals' ionisation energies in HSE06, one-shot or self-consistent, against 9 from photoemission on oxides and GaN: 7% off on average (our mark is 10%), and 3 are too large in size; the changes between them are 71% off (mark 50%), and 24 of 27 go the right way. This missed our marks. A search with twice the effort, from another seed, found a lower form, by over 0.02 J/m², in 3 of 34 films with an ending or moved ions that keep their phase. The largest gain was 0.09 J/m², or 8% of their mean surface energy. The records give the forms so found, but a film with no such start may have missed as much. With hydrogen on the faces, the levels depend on which of several nearly tied arrangements is lowest. In 33 of our first 94 watered films with several forms, those within 0.1 eV of each other differed by over 0.5 eV in the vacuum's step, and by up to 1.9 eV, or 30% of an ionisation energy. One-shot gaps are wider than self-consistent ones by 10% in TiO2, 32% in CeO2, and within 5% of them in our other compounds that had both."], "members": [{"member": "n = 1", "r²SCAN+rVV10": 4.25, "one-shot HSE06": 5.43}, {"member": "n = 3", "r²SCAN+rVV10": 3.9, "one-shot HSE06": 5.02}], "agreement": {"margin": 0.05, "one-shot HSE06 against r²SCAN+rVV10": {"on_each_member's_sign": {"agree": 2, "disagree": 0}, "on_each_pair's_order": {"agree": 1, "disagree": 0}, "mean_difference": 1.15, "mean_absolute_difference_as_percent_of_the_mean_size": 28.2, "mean_absolute_difference_in_changes_between_members_as_percent_of_their_mean_size": 17.1}}}, {"quantity": "the crystal's ionisation energy through the film's faces, as their mean, in eV", "methods_and_checks": ["Single points, in VASP unless another code is named, on r²SCAN+rVV10 structures that the learned potential PET-MAD searched, at 0 K with static nuclei. One-shot HSE06 is HSE06's energy and levels on r²SCAN+rVV10's orbitals, without self-consistency. The crystals' ionisation energies in HSE06, one-shot or self-consistent, against 9 from photoemission on oxides and GaN: 7% off on average (our mark is 10%), and 3 are too large in size; the changes between them are 71% off (mark 50%), and 24 of 27 go the right way. This missed our marks. A search with twice the effort, from another seed, found a lower form, by over 0.02 J/m², in 3 of 34 films with an ending or moved ions that keep their phase. The largest gain was 0.09 J/m², or 8% of their mean surface energy. The records give the forms so found, but a film with no such start may have missed as much. With hydrogen on the faces, the levels depend on which of several nearly tied arrangements is lowest. In 33 of our first 94 watered films with several forms, those within 0.1 eV of each other differed by over 0.5 eV in the vacuum's step, and by up to 1.9 eV, or 30% of an ionisation energy. One-shot gaps are wider than self-consistent ones by 10% in TiO2, 32% in CeO2, and within 5% of them in our other compounds that had both."], "members": [{"member": "n = 1", "r²SCAN+rVV10": 8.14, "one-shot HSE06": 8.86}, {"member": "n = 3", "r²SCAN+rVV10": 8.46, "one-shot HSE06": 9.18}], "agreement": {"margin": 0.05, "one-shot HSE06 against r²SCAN+rVV10": {"on_each_member's_sign": {"agree": 2, "disagree": 0}, "on_each_pair's_order": {"agree": 1, "disagree": 0}, "mean_difference": 0.72, "mean_absolute_difference_as_percent_of_the_mean_size": 8.7, "mean_absolute_difference_in_changes_between_members_as_percent_of_their_mean_size": 0.0}}}, {"quantity": "the energy of the change from the bare film, against free HCl at 0 K, in eV for each (HCl taken up)", "methods_and_checks": ["Single points, in VASP unless another code is named, on r²SCAN+rVV10 structures that the learned potential PET-MAD searched, at 0 K with static nuclei. One-shot HSE06 is HSE06's energy and levels on r²SCAN+rVV10's orbitals, without self-consistency. It hasn't been checked against measurements. A search with twice the effort, from another seed, found a lower form, by over 0.02 J/m², in 3 of 34 films with an ending or moved ions that keep their phase. The largest gain was 0.09 J/m², or 8% of their mean surface energy. The records give the forms so found, but a film with no such start may have missed as much."], "members": [{"member": "n = 1", "r²SCAN+rVV10": -2.083, "r²SCAN": -1.951, "PBEsol": -1.86, "LDA": -2.132, "one-shot HSE06": -1.876}, {"member": "n = 3", "r²SCAN+rVV10": -1.516, "r²SCAN": -1.35, "PBEsol": -1.315, "LDA": -1.628, "one-shot HSE06": -1.234}], "agreement": {"margin": 0.03, "all methods": {"on_each_member's_sign": {"agree": 2, "disagree": 0}, "on_each_pair's_order": {"agree": 1, "disagree": 0}}, "r²SCAN against r²SCAN+rVV10": {"on_each_member's_sign": {"agree": 2, "disagree": 0}, "on_each_pair's_order": {"agree": 1, "disagree": 0}, "mean_difference": 0.149, "mean_absolute_difference_as_percent_of_the_mean_size": 8.3, "mean_absolute_difference_in_changes_between_members_as_percent_of_their_mean_size": 6.0}, "PBEsol against r²SCAN+rVV10": {"on_each_member's_sign": {"agree": 2, "disagree": 0}, "on_each_pair's_order": {"agree": 1, "disagree": 0}, "mean_difference": 0.212, "mean_absolute_difference_as_percent_of_the_mean_size": 11.8, "mean_absolute_difference_in_changes_between_members_as_percent_of_their_mean_size": 3.9}, "LDA against r²SCAN+rVV10": {"on_each_member's_sign": {"agree": 2, "disagree": 0}, "on_each_pair's_order": {"agree": 1, "disagree": 0}, "mean_difference": -0.0805, "mean_absolute_difference_as_percent_of_the_mean_size": 4.5, "mean_absolute_difference_in_changes_between_members_as_percent_of_their_mean_size": 11.1}, "one-shot HSE06 against r²SCAN+rVV10": {"on_each_member's_sign": {"agree": 2, "disagree": 0}, "on_each_pair's_order": {"agree": 1, "disagree": 0}, "mean_difference": 0.245, "mean_absolute_difference_as_percent_of_the_mean_size": 13.6, "mean_absolute_difference_in_changes_between_members_as_percent_of_their_mean_size": 13.2}}}, {"quantity": "the mean surface stress, in N/m", "methods_and_checks": ["Single points, in VASP unless another code is named, on r²SCAN+rVV10 structures that the learned potential PET-MAD searched, at 0 K with static nuclei. One-shot HSE06 is HSE06's energy and levels on r²SCAN+rVV10's orbitals, without self-consistency. It hasn't been checked against measurements. A search with twice the effort, from another seed, found a lower form, by over 0.02 J/m², in 3 of 34 films with an ending or moved ions that keep their phase. The largest gain was 0.09 J/m², or 8% of their mean surface energy. The records give the forms so found, but a film with no such start may have missed as much."], "members": [{"member": "n = 1", "r²SCAN+rVV10": 3.24}, {"member": "n = 3", "r²SCAN+rVV10": 0.05}]}]}